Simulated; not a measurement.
{"formula": "LiBaLuS3", "space_group": "Cmcm", "property": "effective masses", "method": {"name": "r²SCAN without spin–orbit coupling or phonons, as the bare bands' conductivity masses, averaged over each edge's carriers at 300 K", "program": "The DFT code and BoltzTraP2 26.3.1", "known_error": "In our tests against HSE06 with spin–orbit coupling, r²SCAN's mean masses were 8% off for the electrons of 12 semiconductors and 13% off for the holes of nine, which were mostly too light."}, "notes": ["A carrier's mass is the harmonic mean over directions.", "The distance to the next band is the least at one k-point, among the states within 0.1 eV of the edge.", "Coordinates of k are in the reciprocal axes of the conventional cell.", "The remaining notes are on the crystal's structure and ground state.", "The gap in r²SCAN is typically 20 to 30% too narrow, by our tests."], "values": {"electron_mass_mₑ": 0.47, "electron_masses_by_direction_mₑ": {"along a": 0.3, "along b": 0.58, "along c": 0.81}, "electron_density_of_states_mass_mₑ": 0.51, "effective_density_of_conduction_states_at_300_K_per_cm3": 9.2e+18, "conduction_bottom_at": "zone-boundary point k = (0, 1, 0)", "distance_to_the_next_conduction_band_eV": 0.72, "hole_mass_mₑ": 0.81, "hole_masses_by_direction_mₑ": {"along c": 0.44, "along a": 1.2, "along b": 1.6}, "hole_density_of_states_mass_mₑ": 1.1, "effective_density_of_valence_states_at_300_K_per_cm3": 2.8e+19, "valence_top_at": "Γ", "distance_to_the_next_valence_band_eV": 0.01}, "structure": {"cell": {"a": 4.035, "b": 13.478, "c": 10.101}, "sites": [["Li", "4c", 0, 0.47, 0.25], ["Ba", "4c", 0, 0.7442, 0.25], ["Lu", "4a", 0, 0, 0], ["S", "4c", 0, 0.064, 0.25], ["S", "8f", 0, 0.3713, 0.057]], "relaxed_in": "r²SCAN", "starting_structure": "a calculated one from the Open Quantum Materials Database"}, "ground_state": {"method": "r²SCAN", "program": "dft", "energy_above_hull_meV_per_atom": 0, "magnetic_order": "none"}, "run_times": {"this_property": ["r²SCAN single point with band energies (12 atoms, 48 k-points, bands at 48 k-points): 14 s on 4 vCPUs (AMD EPYC).", "r²SCAN single point with band energies, 5 runs (12 atoms, 48 k-points): from 10 s (bands at 253 k-points) to 18 s (bands at 320 k-points) on 16 vCPUs (AMD EPYC), summing to 64 s.", "BoltzTraP2, band interpolation and Boltzmann transport (12 atoms, 6 bands, 665 irreducible k-points): 15 s on 4 vCPUs (Intel Xeon).", "Together these used 19 vCPU-minutes."]}}